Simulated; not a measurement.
{"material": "Cu(111) on LiGaO₂(100) (β-NaFeO₂ structure)", "family": "metal films on oxides and halides", "design": {"metal": "Cu(111)", "substrate": "LiGaO2(100)"}, "interface": "Cu(111) on LiGaO₂(100) (β-NaFeO₂ structure)", "metal_structure": "fcc", "model": "A clean film on a clean face, at 0 K. It is strained to a common cell with at least six of its atoms to a layer, and never to a smaller one or a multiple of that, even where the two lattices match, so it usually meets the face at many different sites. The work of adhesion is the work to part them, or twice the metal's surface energy if that is less. The contact angle follows from it by the Young–Dupré equation.", "method": "r²SCAN+rVV10 with PAW, in the DFT code. The learned potential PET-MAD searched for the face's reconstruction and the film's placing, and DFT relaxed the lowest that it found, with the ceramic's lower half held and the film's outer layers rigid. There is no dipole correction. The search had left different reconstructions on the slab's top and its underside, and the film was laid on each. The first is the top's, and the second is the underside's, copied to the top. The work is counted from the more stable interface, which is the first, to the lower of the two bare slabs and of the two free films. The structures, the distances and the work before the sides relax are that interface's. The ceramic's surface energy is that of a slab with the lower of those two reconstructions on both sides, by r²SCAN+rVV10, with its own PAW datasets and a smooth cutoff centred on 540 eV. Each material's crystal, the ceramic's surface energy and the metal's were calculated once beforehand, and aren't among this design's timed runs. The crystals are from the DFT code, and a surface energy whose method isn't given above is from the DFT code.", "check_against_measurements": {"summary": "The work of adhesion was compared with published wetting, mostly read at second hand (Harding 1970, Ogino 1973, Li 1992, Gladkikh 2015, and others). Nearly all is of liquid drops, whose works were divided by 0.78, the median ratio of the liquids' measured tensions to the calculated surface energies. On 46 pairs, changes were 0.73 J/m² off, against 0.84 for predicting none, but changes of substrate alone were no better than predicting none, and Fe, Co and Ni on silica came out about 1 J/m² too low. So the least change is supported only for a change of metal. A single contact angle, fitted to all pairs, does better, at 0.60. Pairs that reacted in the laboratory were left out, though some are allowed here, such as Ti on MgO. The angle was not scored, and the height and the barrier are unchecked. Three pairs that were found later, on Y₂O₃ and BaTiO₃, were missed by 0.4 to 0.6 J/m², and leave those figures nearly as they are. Only 16 of the listed crystals were compared, so the rest are unchecked, as are films of Sb, Bi and compounds.", "properties": {"work of adhesion": {"bar": "missed, with an error in a change of 0.73 J/m² where at most 0.45 was allowed, and 73% of signs right where 80% were needed", "least_change_taken_as_resolved": "0.8 J/m²"}}, "failed": {"a work of adhesion's change between two substrates": "an error in a change of 0.68 J/m², against a bar of 0.45 and 0.60 for predicting no change"}}, "caution": "Some of these results are doubtful; see the notes after them.", "work_of_adhesion_J_per_m2": 0.94, "work_to_part_J_per_m2": 0.94, "work_to_part_before_sides_relax_J_per_m2": 2.31, "work_to_part_by_PET_MAD_J_per_m2": null, "given_back_as_sides_relax_J_per_m2": null, "contact_angle_degrees": 119, "metal_surface_energy_J_per_m2": 1.85, "ceramic_surface_energy_mean_of_both_faces_J_per_m2": 0.98, "first_layer_above_highest_ceramic_atom_angstrom": 2.04, "first_layer_to_nearest_ceramic_atom": {"Cu–O": {"least_angstrom": 2.0, "mean_angstrom": 2.71, "film_atoms": 12, "film_atoms_near_the_least": 4, "near_means_within_angstrom": 0.35}, "Cu–Ga": {"least_angstrom": 2.36, "mean_angstrom": 2.97, "film_atoms": 12, "film_atoms_near_the_least": 4, "near_means_within_angstrom": 0.35}, "Cu–Li": {"least_angstrom": 2.62, "mean_angstrom": 3.23, "film_atoms": 12, "film_atoms_near_the_least": 3, "near_means_within_angstrom": 0.35}}, "in_the_top_angstrom_of_a_cell_of_the_bare_face": "4 O, 2 Li and 2 Ga, for the reconstruction under the film", "area_angstrom2": 63.1, "film_principal_strains": [-0.0098, -0.0322], "angle_as_laid_between_film_shortest_in_plane_bond_and_face_shortest_repeat_degrees": 0.0, "k_mesh": [5, 2, 1], "electron_barrier_with_HSE06_edges_eV": 1.97, "ceramic_HSE06_gap_on_its_mesh_eV": 5.14, "barrier_range_over_the_middle_atoms_eV": 1.45, "barrier_definition": "The bulk's HSE06 conduction edge, lined up on the electrostatic potential at the slab's middle atoms, less the slab's r²SCAN+rVV10 Fermi level. The range is the span of those atoms' line-ups. That span is between single sites of a thin, relaxed slab, and isn't the mean's error. In 173 test designs the innermost atoms alone moved the mean by at most about 0.25 eV.", "crystals": ["LiGaO₂ is indexed in Pna21, with a = 5.373 Å, b = 6.331 Å, c = 4.986 Å, as DFT relaxed it. It started from the Crystallography Open Database's entry 1526802, which PET-MAD relaxed first."], "structure_relaxed_by_PET_MAD": {"cell_angstrom": [[0.0, 4.986, 0.0], [-12.663, 0.0, 0.0], [0.0, 0.0, 28.276]], "elements": ["O", "O", "Ga", "Ga", "Li", "Li", "O", "O", "O", "O", "Li", "Li", "Ga", "Ga", "O", "O", "O", "O", "Ga", "Ga", "Li", "Li", "O", "O", "O", "O", "Li", "Li", "Ga", "Ga", "O", "O", "O", "O", "Ga", "Ga", "Li", "Li", "O", "O", "O", "O", "Li", "Li", "Ga", "Ga", "O", "O", "O", "O", "Ga", "Ga", "Li", "Li", "O", "O", "O", "O", "Li", "Li", "Ga", "Ga", "O", "O", "Cu", "Cu", "Cu", "Cu", "Cu", "Cu", "Cu", "Cu", "Cu", "Cu", "Cu", "Cu", "Cu", "Cu", "Cu", "Cu", "Cu", "Cu", "Cu", "Cu", "Cu", "Cu", "Cu", "Cu", "Cu", "Cu", "Cu", "Cu", "Cu", "Cu", "Cu", "Cu", "Cu", "Cu", "Cu", "Cu", "Cu", "Cu", "Cu", "Cu", "Cu", "Cu", "Cu", "Cu", "Cu", "Cu", "Cu", "Cu"], "positions_angstrom": [[-2.401, 0.642, 5.5], [-8.732, 0.642, 5.5], [-3.971, 0.051, 6.17], [-10.302, 0.051, 6.17], [-11.949, 2.515, 5.519], [-5.618, 2.515, 5.519], [-5.557, 0.669, 5.578], [-11.888, 0.669, 5.578], [-0.811, 3.185, 6.207], [-7.142, 3.185, 6.207], [-2.34, 2.503, 5.521], [-8.672, 2.503, 5.521], [-0.82, 4.982, 6.258], [-7.151, 4.982, 6.258], [-3.992, 3.185, 6.326], [-10.323, 3.185, 6.326], [-0.87, 0.578, 8.069], [-7.202, 0.578, 8.069], [-3.97, 2.577, 8.057], [-10.301, 2.577, 8.057], [-0.788, 2.545, 7.984], [-7.119, 2.545, 7.984], [-3.9, 0.679, 8.064], [-10.231, 0.679, 8.064], [-2.444, 3.165, 8.901], [-8.775, 3.165, 8.901], [-5.544, 0.05, 8.96], [-11.876, 0.05, 8.96], [-2.368, 0.029, 8.968], [-8.699, 0.029, 8.968], [-5.466, 3.073, 9.004], [-11.798, 3.073, 9.004], [-2.369, 0.579, 10.723], [-8.701, 0.591, 10.719], [-5.564, 2.541, 10.769], [-11.892, 2.535, 10.771], [-2.414, 2.552, 10.783], [-8.746, 2.562, 10.779], [-5.639, 0.686, 10.837], [-11.972, 0.679, 10.844], [-0.748, 3.169, 11.616], [-7.081, 3.19, 11.609], [-3.979, 0.05, 11.664], [-10.304, 0.058, 11.666], [-0.852, 0.034, 11.633], [-7.184, 0.055, 11.632], [-4.079, 3.071, 11.749], [-10.407, 3.082, 11.746], [-0.9, 0.565, 13.406], [-7.219, 0.634, 13.389], [-4.041, 2.529, 13.517], [-10.336, 2.553, 13.518], [-0.781, 2.528, 13.54], [-7.117, 2.597, 13.518], [-3.881, 0.675, 13.534], [-10.2, 0.697, 13.531], [-2.476, 3.154, 14.32], [-8.798, 3.248, 14.308], [-5.575, 5.0, 14.112], [-11.896, 4.955, 14.114], [-2.359, 5.053, 14.443], [-8.669, 5.128, 14.445], [-5.479, 3.13, 14.512], [-11.802, 3.056, 14.526], [-5.045, 3.645, 16.399], [-4.988, 6.149, 16.617], [-7.143, 4.929, 16.611], [-9.219, 3.607, 16.464], [-7.122, 7.359, 16.547], [-9.236, 6.115, 16.623], [-11.321, 4.913, 16.667], [-13.462, 3.701, 16.591], [-11.408, 7.407, 16.376], [-13.48, 6.115, 16.563], [-2.913, 4.958, 16.734], [-2.86, 7.431, 16.342], [-3.62, 3.629, 18.6], [-3.604, 6.177, 18.678], [-5.696, 4.883, 18.608], [-7.83, 3.641, 18.624], [-5.72, 7.408, 18.62], [-7.813, 6.156, 18.678], [-9.92, 4.885, 18.667], [-12.046, 3.64, 18.64], [-9.951, 7.405, 18.571], [-12.038, 6.174, 18.61], [-14.138, 4.896, 18.703], [-14.171, 7.397, 18.597], [-2.161, 3.656, 20.72], [-2.161, 6.149, 20.72], [-4.272, 4.902, 20.72], [-6.382, 3.656, 20.72], [-4.272, 7.395, 20.72], [-6.382, 6.149, 20.72], [-8.493, 4.902, 20.72], [-10.603, 3.656, 20.72], [-8.493, 7.395, 20.72], [-10.603, 6.149, 20.72], [-12.714, 4.902, 20.72], [-12.714, 7.395, 20.72], [-4.975, 3.656, 22.776], [-4.975, 6.149, 22.776], [-7.086, 4.902, 22.776], [-9.196, 3.656, 22.776], [-7.086, 7.395, 22.776], [-9.196, 6.149, 22.776], [-11.307, 4.902, 22.776], [-13.417, 3.656, 22.776], [-11.307, 7.395, 22.776], [-13.417, 6.149, 22.776], [-2.865, 4.902, 22.776], [-2.865, 7.395, 22.776]]}, "structure_relaxed_by_DFT": {"cell_angstrom": [[0.0, 4.986, 0.0], [-12.663, 0.0, 0.0], [0.0, 0.0, 28.276]], "elements": ["O", "O", "Ga", "Ga", "Li", "Li", "O", "O", "O", "O", "Li", "Li", "Ga", "Ga", "O", "O", "O", "O", "Ga", "Ga", "Li", "Li", "O", "O", "O", "O", "Li", "Li", "Ga", "Ga", "O", "O", "O", "O", "Ga", "Ga", "Li", "Li", "O", "O", "O", "O", "Li", "Li", "Ga", "Ga", "O", "O", "O", "O", "Ga", "Ga", "Li", "Li", "O", "O", "O", "O", "Li", "Li", "Ga", "Ga", "O", "O", "Cu", "Cu", "Cu", "Cu", "Cu", "Cu", "Cu", "Cu", "Cu", "Cu", "Cu", "Cu", "Cu", "Cu", "Cu", "Cu", "Cu", "Cu", "Cu", "Cu", "Cu", "Cu", "Cu", "Cu", "Cu", "Cu", "Cu", "Cu", "Cu", "Cu", "Cu", "Cu", "Cu", "Cu", "Cu", "Cu", "Cu", "Cu", "Cu", "Cu", "Cu", "Cu", "Cu", "Cu", "Cu", "Cu", "Cu", "Cu"], "positions_angstrom": [[-2.401, 0.642, 5.5], [-8.732, 0.642, 5.5], [-3.971, 0.051, 6.17], [-10.302, 0.051, 6.17], [-11.949, 2.515, 5.519], [-5.618, 2.515, 5.519], [-5.557, 0.669, 5.578], [-11.888, 0.669, 5.578], [-0.811, 3.185, 6.207], [-7.142, 3.185, 6.207], [-2.34, 2.503, 5.521], [-8.672, 2.503, 5.521], [-0.82, 4.982, 6.258], [-7.151, 4.982, 6.258], [-3.992, 3.185, 6.326], [-10.323, 3.185, 6.326], [-0.87, 0.578, 8.069], [-7.202, 0.578, 8.069], [-3.97, 2.577, 8.057], [-10.301, 2.577, 8.057], [-0.788, 2.545, 7.984], [-7.119, 2.545, 7.984], [-3.9, 0.679, 8.064], [-10.231, 0.679, 8.064], [-2.444, 3.165, 8.901], [-8.775, 3.165, 8.901], [-5.544, 0.05, 8.96], [-11.876, 0.05, 8.96], [-2.368, 0.029, 8.968], [-8.699, 0.029, 8.968], [-5.466, 3.073, 9.004], [-11.798, 3.073, 9.004], [-2.356, 0.588, 10.715], [-8.688, 0.597, 10.712], [-5.551, 2.538, 10.767], [-11.88, 2.53, 10.767], [-2.405, 2.553, 10.786], [-8.736, 2.562, 10.784], [-5.623, 0.684, 10.824], [-11.956, 0.676, 10.826], [-0.738, 3.172, 11.6], [-7.069, 3.191, 11.596], [-3.963, 0.056, 11.66], [-10.29, 0.059, 11.657], [-0.838, 0.036, 11.621], [-7.17, 0.055, 11.623], [-4.063, 3.083, 11.729], [-10.395, 3.089, 11.726], [-0.863, 0.584, 13.378], [-7.19, 0.642, 13.367], [-4.002, 2.54, 13.501], [-10.308, 2.549, 13.499], [-0.754, 2.54, 13.522], [-7.088, 2.601, 13.517], [-3.847, 0.687, 13.51], [-10.176, 0.697, 13.502], [-2.44, 3.167, 14.296], [-8.77, 3.244, 14.276], [-5.54, 5.004, 14.087], [-11.866, 4.957, 14.09], [-2.317, 5.069, 14.431], [-8.642, 5.127, 14.428], [-5.446, 3.148, 14.479], [-11.774, 3.064, 14.496], [-5.06, 3.638, 16.375], [-5.007, 6.154, 16.619], [-7.153, 4.924, 16.597], [-9.23, 3.609, 16.458], [-7.14, 7.361, 16.583], [-9.244, 6.111, 16.6], [-11.335, 4.901, 16.657], [-13.474, 3.692, 16.597], [-11.416, 7.399, 16.349], [-13.49, 6.114, 16.547], [-2.924, 4.953, 16.706], [-2.873, 7.423, 16.342], [-3.613, 3.627, 18.574], [-3.598, 6.173, 18.659], [-5.698, 4.882, 18.599], [-7.829, 3.643, 18.62], [-5.715, 7.406, 18.621], [-7.816, 6.153, 18.672], [-9.921, 4.885, 18.652], [-12.043, 3.638, 18.63], [-9.946, 7.402, 18.555], [-12.041, 6.168, 18.597], [-14.141, 4.898, 18.689], [-14.166, 7.397, 18.595], [-2.176, 3.654, 20.695], [-2.176, 6.147, 20.695], [-4.287, 4.901, 20.695], [-6.397, 3.654, 20.695], [-4.287, 7.394, 20.695], [-6.397, 6.147, 20.695], [-8.508, 4.901, 20.695], [-10.618, 3.654, 20.695], [-8.508, 7.394, 20.695], [-10.618, 6.147, 20.695], [-12.729, 4.901, 20.695], [-12.729, 7.394, 20.695], [-4.99, 3.654, 22.751], [-4.99, 6.147, 22.751], [-7.101, 4.901, 22.751], [-9.211, 3.654, 22.751], [-7.101, 7.394, 22.751], [-9.211, 6.147, 22.751], [-11.322, 4.901, 22.751], [-13.432, 3.654, 22.751], [-11.322, 7.394, 22.751], [-13.432, 6.147, 22.751], [-2.88, 4.901, 22.751], [-2.88, 7.394, 22.751]]}, "notes_on_the_results": {"warnings": ["The film lies on a reconstruction that, when bare, is 0.67 J/m² above the other. The work to part assumes that the face has time to rebuild as it's bared, and would be 1.61 J/m² if it hadn't. A film that is laid cold may stay on the lower reconstruction, where it takes 0.63 J/m² to part.", "The face's reconstructions come from short searches, so the film or the bare face may prefer yet another."], "why_null": "work_to_part_by_PET_MAD_J_per_m2 and given_back_as_sides_relax_J_per_m2 weren't calculated for the slabs that give the work to part."}, "run_times": ["search of a film's placings with PET-MAD (112 atoms): 69 s on 16 vCPUs (Intel Xeon).", "r²SCAN+rVV10 relaxation of a slab, 5 runs (48 to 112 atoms): 43 to 235 s each on 16 vCPUs (AMD EPYC, Intel Xeon).", "r²SCAN+rVV10 single point of a bare slab, 2 runs (64 atoms): 18 to 209 s each on 16 vCPUs (AMD EPYC, Intel Xeon).", "r²SCAN+rVV10 single point of a bare film in the DFT code, 2 runs (48 atoms): 47 to 49 s each on 16 vCPUs (Intel Xeon).", "r²SCAN+rVV10 single point of a joined cell, 2 runs (112 atoms): 118 to 164 s each on 16 vCPUs (Intel Xeon).", "r²SCAN+rVV10 single point of a crystal (16 atoms): 12 s on 16 vCPUs (Intel Xeon).", "HSE06 single point of a crystal (16 atoms): 16 s on 16 vCPUs (AMD EPYC).", "search of a film's placings with PET-MAD (112 atoms): 82 s on 16 vCPUs (AMD EPYC).", "r²SCAN+rVV10 relaxation of a joined cell (112 atoms): 278 s on 16 vCPUs (Intel Xeon).", "r²SCAN+rVV10 relaxation of a bare slab, 2 runs (64 atoms): 67 to 98 s each on 16 vCPUs (Intel Xeon).", "r²SCAN+rVV10 relaxation of a bare film in the DFT code, 2 runs (48 atoms): 99 to 243 s each on 16 vCPUs (Intel Xeon)."]}